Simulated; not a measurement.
{"formula": "Bi3CmS6", "space_group": "P2_1/m", "property": "band gap", "method": {"name": "HSE06, without phonons or spin–orbit coupling", "program": "dft", "known_error": "We have no test on such magnets, and in our tests on four magnetic dioxides of actinides HSE06 missed the measured gap by 0.3 eV on average."}, "notes": ["Whether the gap is direct is judged in the zone of the magnetic cell, which is twice as large as the crystal's primitive cell and folds its bands.", "HSE06 with spin–orbit coupling isn't set up here for magnets.", "Spin–orbit coupling, which is left out, may change this gap.", "The remaining notes are on the crystal's structure and ground state.", "Nearly all the compounds of Cm from which the hull is built are copies of like elements' compounds, so a missing competing phase is likelier than usual.", "r²SCAN+rVV10 can choose the wrong magnetic order, or give one to a crystal that really has none."], "caution": "The crystal's structure or ground state is in some doubt; see the notes after the results.", "values": {"band_gap_eV": 1.86, "gap_type": "indirect", "least_direct_gap_eV": 1.99, "band_gap_with_spin_orbit_eV": null}, "structure": {"cell": {"a": 11.445, "b": 3.971, "c": 11.586, "beta": 105.66}, "sites": [["Bi", "2e", 0.0719, 0.25, 0.1659], ["Bi", "2e", 0.3454, 0.25, 0.9096], ["Bi", "2e", 0.8084, 0.25, 0.5152], ["Cm", "2e", 0.4614, 0.25, 0.313], ["S", "2e", 0.0308, 0.25, 0.3827], ["S", "2e", 0.0874, 0.25, 0.9099], ["S", "2e", 0.3927, 0.25, 0.5391], ["S", "2e", 0.5694, 0.25, 0.8842], ["S", "2e", 0.6938, 0.25, 0.2469], ["S", "2e", 0.7356, 0.25, 0.7135]], "relaxed_in": "r²SCAN+rVV10", "starting_structure": "a guess, made by putting other elements into another crystal's structure, with its cell estimated from like compounds, by learned potentials and a fit to DFT's volumes"}, "ground_state": {"method": "r²SCAN+rVV10", "program": "dft", "energy_above_hull_meV_per_atom": 10, "band_gap_eV": 1.49, "band_gap_with_spin_orbit_eV": 0.9, "magnetic_order": "antiferromagnetic"}, "notes_on_the_results": {"notes": ["The remaining notes are on the crystal's structure and ground state.", "The ground state's band edges weren't searched for again with spin–orbit coupling, so its gap with that may be too wide."]}, "run_times": {"this_property": ["HSE06 single point with band energies (40 atoms, 6 k-points, bands at 6 k-points, spin-polarised): 23 min on 32 vCPUs (Intel Xeon).", "PBEsol+U single point (40 atoms, 4 k-points, spin-polarised): 66 s on 4 vCPUs (Intel Xeon).", "HSE06 single point (40 atoms, 6 k-points, spin-polarised): 9.6 min on 32 vCPUs (Intel Xeon).", "Together these used 18 vCPU-hours."]}}